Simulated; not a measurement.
{"formula": "Ca10VO4(PO4)5F2", "space_group": "Pm", "property": "orbital make-up of the electronic states", "method": {"name": "r²SCAN, with Löwdin's projections of the states", "program": "our DFT code", "known_error": "In our tests on 61 crystals, our DFT code and VASP agreed within 0.05 eV on a centre and 1 point on a share nine times in ten, but another choice of orbitals often changes a share by 10 to 60% of itself, and typically moves a centre by 0.1 eV, or by 0.3 for an early metal's d and 0.7 for a metal's p."}, "notes": ["Our DFT code projects the states on free atoms' orbitals, made orthogonal by Löwdin's method, and our own script averages over energy, so counts and shares are approximate.", "A shell's centre is the mean energy of the middle 80% of its filled states, over all its element's atoms, and its marks are the means around their 10% and 90% points. Its count includes its share of the bonds, so a formally empty shell has one too.", "What a shell has below the lowest energy that is counted, as in the 2s bands of N, O and F, is left out, so its count can be short.", "Energies are from the valence-band top, and states are counted down to −12 eV. A shell may have gaps between its marks, so its centre is a mean and needn't be a level. Weight in a distant band can pull a mark far out, and the centre too.", "The shares of the highest filled and the lowest empty state are means over any states that are degenerate with them. Those within 0.3 eV can differ, since a flatter band nearby can outweigh that state.", "The rest of the states lies in shells that aren't named, such as most elements' outer s, or in no orbital, as between the atoms. Most metals' empty p shells aren't projected on, so their neighbours' counts and shares take in part of that weight.", "The empty d shell of Ca is projected on for the shares, and not for the counts.", "The d shell of Ca is wide enough to take in part of the neighbours' states, so its weight in the filled states can be too high.", "The remaining notes are on the crystal's structure and ground state.", "In our tests on thirteen oxides of pentavalent V, the gap in r²SCAN was from 13% narrower than the measured one to 30% wider, and more often wider."], "values": {"filled_shells": {"V 3d": {"electrons_per_atom": 3.0, "centre_eV": -3.02, "lower_mark_eV": -3.4, "upper_mark_eV": -2.1}, "P 3p": {"electrons_per_atom": 1.0, "centre_eV": -4.62, "lower_mark_eV": -5.1, "upper_mark_eV": -3.0}, "O 2p": {"electrons_per_atom": 5.1, "centre_eV": -2.21, "lower_mark_eV": -5.1, "upper_mark_eV": -0.4}, "F 2p": {"electrons_per_atom": 5.8, "centre_eV": -2.66, "lower_mark_eV": -3.1, "upper_mark_eV": -2.0}}, "shares_within_0.3_eV_of_the_valence_band_top_percent": {"O 2p": 96, "Ca 3d": 2, "the rest": 1}, "shares_within_0.3_eV_of_the_conduction_band_bottom_percent": {"V 3d": 68, "O 2p": 25, "Ca 3d": 4, "the rest": 3}, "shares_of_the_highest_filled_state_percent": {"O 2p": 98, "Ca 3d": 1, "the rest": 1}, "shares_of_the_lowest_empty_state_percent": {"V 3d": 69, "O 2p": 24, "Ca 3d": 4, "the rest": 3}}, "structure": {"cell": {"a": 9.405, "b": 6.882, "c": 9.417, "beta": 119.63}, "sites": [["Ca", "1a", 0, 0, 0], ["Ca", "1a", 0.2407, 0, 0.5007], ["Ca", "1a", 0.4841, 0, 0.2568], ["Ca", "1b", 0.242, 0.5, 0.0059], ["Ca", "1b", 0.485, 0.5, 0.4987], ["Ca", "1b", 1.002, 0.5, 0.2528], ["Ca", "2c", 0.5713, 0.2522, 0.9161], ["Ca", "2c", 0.9087, 0.2496, 0.5907], ["V", "1a", 0.8439, 0, 0.2226], ["P", "1a", 0.2688, 0, 0.8864], ["P", "1a", 0.6107, 0, 0.6529], ["P", "1b", 0.2123, 0.5, 0.6206], ["P", "1b", 0.6411, 0.5, 0.2822], ["P", "1b", 0.8684, 0.5, 0.8489], ["O", "1a", 0.0824, 0, 0.7736], ["O", "1a", 0.3596, 0, 0.7871], ["O", "1a", 0.6346, 0, 0.1188], ["O", "1a", 0.7068, 0, 0.8419], ["O", "1a", 0.7267, 0, 0.582], ["O", "1a", 0.929, 0, 0.4301], ["O", "1b", 0.1179, 0.5, 0.7163], ["O", "1b", 0.3977, 0.5, 0.7386], ["O", "1b", 0.5701, 0.5, 0.0957], ["O", "1b", 0.7507, 0.5, 0.9174], ["O", "1b", 0.7723, 0.5, 0.6597], ["O", "1b", 0.8306, 0.5, 0.3735], ["O", "2c", 0.1599, 0.3204, 0.5087], ["O", "2c", 0.3223, 0.1804, 0.9976], ["O", "2c", 0.4986, 0.1801, 0.5962], ["O", "2c", 0.5842, 0.3194, 0.3376], ["O", "2c", 0.9058, 0.1939, 0.1572], ["O", "2c", 0.9807, 0.3203, 0.9037], ["F", "1a", 0.2384, 0, 0.2539], ["F", "1b", 0.2446, 0.5, 0.2509]], "relaxed_in": "r²SCAN", "starting_structure": "a calculated one from the Materials Project"}, "ground_state": {"method": "r²SCAN", "program": "our DFT code", "energy_above_hull_meV_per_atom": 2, "magnetic_order": "none"}, "run_times": {"this_property": ["Our DFT code, r²SCAN single point with density of states, 2 runs (42 atoms, 36 k-points, 392-point k-mesh for the density of states): 4.2 to 4.3 min each on 16 vCPUs (AMD EPYC).", "Of these, the runs added for the analysis of the shells (methods run: r²SCAN) used 69 vCPU-minutes.", "Of these, the runs added for the analysis of the band edges (methods run: r²SCAN) used 68 vCPU-minutes.", "A calculation may also rest on runs that weren't added for it."]}}